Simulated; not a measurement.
{"formula": "BaLa2TiN4", "space_group": "Cmcm", "property": "dielectric response", "method": {"name": "r²SCAN perturbation theory, at 0 K", "program": "dft", "known_error": "In our tests against measurements, in r²SCAN, electronic permittivities over 5, in transition metals' compounds, were typically 16% too high (12 crystals)."}, "notes": ["In our tests on crystals that have gaps under 1.5 eV and no Pb or Bi, the electronic permittivity was up to 40% off.", "The indices and the reflectance, at normal incidence, hold well below the gap and above the vibrations, and the polarisability is by Clausius and Mossotti's relation. A single permittivity is a mean over directions, and the single index and the reflectance follow from the mean electronic permittivity. The principal indices are listed lowest first, and the birefringence is their spread.", "Tensors have x along a and y in the plane of a and b, and a Born tensor is that of the atom at its site's listed position, with a row for each direction of the field. An element's sites are numbered in the structure's order.", "The listed frequencies are harmonic, at Γ and transverse, with each degenerate set given once, and a negative one is imaginary. Stability away from Γ wasn't calculated.", "The remaining notes are on the crystal's structure and ground state.", "The gap in r²SCAN is typically 20 to 30% too narrow, by our tests."], "caution": "Some of these results are doubtful; see the notes after them.", "values": {"static_permittivity": null, "electronic_permittivity": 7.25, "ionic_permittivity": null, "refractive_index": 2.69, "principal_refractive_indices": [2.641, 2.702, 2.737], "birefringence": 0.096, "reflectance_below_the_gap": 0.21, "electronic_polarisability_Å3_per_formula_unit": 23.6, "static_permittivity_tensor": null, "electronic_permittivity_tensor": [[7.3, 0, 0], [0, 6.97, 0], [0, 0, 7.49]], "born_charges_e": [{"site": "Ba", "mean": 2.43, "tensor": [[2.32, 0, 0], [0, 2.99, 0], [0, 0, 1.98]]}, {"site": "La", "mean": 4.21, "tensor": [[4.26, 0, 0], [0, 4.06, -0.15], [0, -0.27, 4.32]]}, {"site": "Ti", "mean": 3.55, "tensor": [[4.11, 0, 0], [0, 2.2, 0], [0, 0, 4.35]]}, {"site": "N1", "mean": -4.01, "tensor": [[-4.89, 0, 0], [0, -4.48, 0.71], [0, 0.93, -2.66]]}, {"site": "N2", "mean": -3.51, "tensor": [[-4.91, 0, 0], [0, -2.54, 0], [0, 0, -3.09]]}, {"site": "N3", "mean": -3.44, "tensor": [[-2.57, 0, 0], [0, -3.14, 0.78], [0, 1.23, -4.61]]}], "infrared_active_frequencies_cm-1": [-57, 61, 63, 70, 103, 123, 137, 144, 196, 218, 235, 255, 308, 346, 376, 433, 439, 467, 492, 617, 764], "permittivity_that_each_adds": null, "other_optical_frequencies_cm-1": [59, 68, 70, 76, 82, 96, 119, 127, 151, 169, 175, 188, 227, 236, 274, 283, 295, 297, 386, 399, 434, 465, 729, 738], "highest_polar_longitudinal_frequency_cm-1": 789}, "structure": {"cell": {"a": 3.668, "b": 12.77, "c": 12.498}, "sites": [["Ba", "4c", 0, 0.1021, 0.25], ["La", "8f", 0, 0.3705, 0.0391], ["Ti", "4c", 0, 0.8266, 0.25], ["N", "4a", 0, 0, 0], ["N", "4c", 0, 0.3981, 0.25], ["N", "8f", 0, 0.2582, 0.6278]], "relaxed_in": "r²SCAN", "starting_structure": "a calculated one from the Alexandria database"}, "ground_state": {"method": "r²SCAN", "program": "dft", "energy_above_hull_meV_per_atom": 35, "magnetic_order": "none"}, "notes_on_the_results": {"notes": ["The least direct gap is only 1.45 eV in r²SCAN, whose gaps are usually too narrow, so the electronic permittivity and the figures that grow with it may be too large. In our tests r²SCAN's ε∞ was 7% above measurement in GaAs, but 29% in Cu₂O, whose band edge has d states.", "The static permittivity is too unsure to count as a result. A vibration at Γ is imaginary, at 57i cm⁻¹, so in r²SCAN the crystal would distort, unless zero-point motion or heat holds it. The ions' response holds only at a minimum. Moving the atoms along the vibration at 57i cm⁻¹ would lower the space group to Cmc2_1. From the electrons and the real vibrations alone, the static permittivity would be 40.4 along a, 39.1 along b and 27.4 along c, with a mean of 35.6. That leaves out a polar vibration that came out imaginary or at zero, so a real crystal's value may be far higher for a field along that vibration's dipole.", "The lowest optical vibration's kinetic energy is 53% N, 35% Ba and 11% La, and the highest one's 90% N.", "By site, the lowest vibration's kinetic energy is 46% N1, 35% Ba and 11% La.", "The structure's symmetry forbids piezoelectricity."]}, "run_times": {"this_property": ["r²SCAN DFPT Γ-point phonons, permittivity and Born charges with their ground state (16 atoms, 80 k-points, further k-points of its own for the field's response): 71 s on 16 vCPUs (AMD EPYC)."]}}